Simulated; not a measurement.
{"film": "amorphous In–La oxide (In:La = 5:1)", "defect": "one added H", "series": "Added H atoms in amorphous In–La oxide (In:La = 5:1), from site to site", "method": "Plane-wave PAW DFT in our DFT code, at the one k-point (¼, ¼, ¼) and at the film's own fixed lattice. r²SCAN found the structures, with the middle of a smooth cutoff at 330 eV in the searches and then at 540 eV. HSE06, DD-PBE0 and HISS are single points at those structures, at 510 eV. DD-PBE0 has 1/ε∞ = 0.245 of exact exchange, by the film's calculated ε∞, and HISS is a double range-separated hybrid. An even number of electrons was relaxed without spin, and then tested for a lower magnetic state in r²SCAN, but in the hybrids only at saddles with a narrow gap. \"HSE06, relaxed\" is no single point, but has each structure converged again in HSE06. At each charge DFT relaxed starting structures about the site, and for a full shell that stayed there a learned potential proposed more. The lowest form at the site was taken, which needn't be the lowest in the cell. Where hops were searched, it then settled, step by step, into any lower minimum that it reaches with its electrons kept, either over less than 0.2 eV or, if that minimum is no hop away, by a way no higher than its lowest hop. Values are for the settled form unless they say otherwise. H was searched throughout one sphere, of radius 3.5 Å about an O, so its forms lie at different places. At +1 it's a hydroxyl. At −1 it was searched as H⁻ on metal, and separately as a hydroxyl beside two electrons that metals trap within 4.2 Å of the H, and a level takes the lower of those in each method unless it says otherwise. That second search mostly began by drawing two metals together as the O between them made way, or by making room for a lone pair on any Sn, Sb or Ge. It had no learned potential, hops or settling, so how fast its form arises is unknown, and charge 0 wasn't started from it. A formation energy has the Fermi level at the conduction edge, counts O from ½O₂ and H from ½H₂ at rest, and has Kumagai and Oba's correction for a charge's images. A level (q/q′) is the Fermi level at which those charges tie. Levels are counted from the same method's conduction edge in the perfect cell, with its atoms at rest, so a negative one is in the gap and a positive one in the band. That edge is at Γ, from a 2×2×2 mesh. Electrons that spread over more than a quarter of the atoms are the band's, and give no value. Atoms' shares and charges, lengths and harmonic wavenumbers are r²SCAN's. A free energy adds the ideal gas and three modes for each atom that comes or goes, and no other change in the film's vibrations or edges. To see whether the glass itself had relaxed, each full shell's form was undone, with any missing O put back in the best of up to 25 holes. A form one hop away wasn't, and may include such a gain. It's the end of one of the lowest few hops, and others may end lower. A metal counts as bonded to O and to H within 2.65 and 2.45 Å for In and 3.2 and 2.9 Å for La. A bond to O is broken or made if it passes that by 0.15 Å on both sides. Coordinates are in Å from the O, the vacant site, the H or the middle of two H.", "film's_making": "The film is modelled by 6 cubic and periodic cells of 150 atoms, with no surface and no hydrogen of their own. They're fully oxidised (In at +3, La at +3), so no cation dopes them, and they have no carriers. A learned potential cooled each from a melt, at 30 K/ps from 1,900 to 700 K, at no pressure. Its cations began mixed at random, and cells so small can't show whether they would separate. r²SCAN relaxed the cells to zero pressure, though a cube keeps a shear stress, mostly of 1 to 2 GPa, and aged them: it put a vacancy (neutral, and +2) or a proton at each O, or a hydride beside each metal atom, relaxed, undid that and relaxed again, and kept forms that were over 0.04 eV lower with no O–O or metal–metal bond. A wider search can still find lower ones. A sputtered or ALD film isn't made so, and its structure may differ.", "known_errors": "A random sample of defects was repeated, across some tens of amorphous oxides of In or Sn with various other cations. At the same structures, 34 r²SCAN levels differed in VASP by 0.03 eV, and 70 formation energies by 0.05 (root mean squares; 2 and 4% of the gap). From each method's conduction edge, 136 levels lay on average 0.53 eV higher in r²SCAN than in the RPA with G₀W₀'s edge, and 0.38 higher in HSE06 (20 and 14% of G₀W₀'s gap). DD-PBE0's and HISS's differed from the RPA's by 2 and 4% of it (root mean squares), though their gaps are 19 and 23% wider. None of those was a one-electron level, or that of a hydroxyl's own search. At 16 sites in ten oxides with other cations than In, Ga and Zn, about 50% more starts were added to r²SCAN's search for a hydroxyl at −1. Fourteen kept their energy within 0.05 eV. One came out 0.09 eV higher, and one 0.74 lower, which lowers its level by about a third of r²SCAN's gap. The following tests are of the same methods in amorphous In–Ga–Zn oxides. At 34 sites r²SCAN's search was repeated with twice the effort and another seed. Of their 60 forms, 49 kept their energy within 0.05 eV. Seven came out lower, by up to 0.4 eV (about 30% of r²SCAN's gap), and four higher, by up to 0.75. Forms in five compositions were relaxed again in cells eight times as large, in r²SCAN at the lower cutoff and with no new search. Some bare vacancies then gave their electrons to the band, and fell by 0.4 to 1.5 eV (30% of r²SCAN's gap or more), so the small cell can hold forms that a film wouldn't. They were all three neutral ones whose filled level lay within 0.3 eV of the conduction edge, three of 13 from there to 0.7, and seven of nine at +1 within 0.6, but none of 13 deeper forms. With electrons kept at the defect, 39 levels moved by 0.05 eV (root mean square; 4% of that gap), and 81 formation energies by 0.06, but 20 others, in which more than five atoms move over 0.5 Å, by 0.18 (15%). Those tests were made before the hydroxyl was searched at −1. With about twice the starts its energy stayed within 0.05 eV at 17 of 24 sites, fell at six, by up to 0.3 eV (about 25% of r²SCAN's gap), and rose at one, by 0.4. A site then also starts from the whole cell's other minima, which lowered about one in eight, by a median of 0.3 eV and up to 1.2. Others may be missed by as much. In cells eight times as large, 20 forms with two electrons trapped beside one H were relaxed again too. Five of the nine whose filled level lay over r²SCAN's conduction edge or within 0.3 eV of it gave them to the band, but none of 11 deeper ones. With their electrons kept, their levels moved by 0.05 eV (root mean square; 3% of r²SCAN's gap). With the hydroxyl, 13 r²SCAN levels differed in VASP by 0.02 eV (2% of the gap), and 11 lay on average 0.57 eV over the RPA's, HSE06's 0.36 over, DD-PBE0's 0.04 under and HISS's 0.06 over (19, 12, 1 and 2% of G₀W₀'s gap). The correction for images puts its whole charge at the H, which by a model of two point charges lowers its level by about 0.02 eV.", "lab_check": "Nothing that this method gives for defects in this film has been checked against measurements. Against six measured amorphous oxides with Sn or Mg, HSE06's gaps were on average 31% too narrow, and HISS's and DD-PBE0's 12 and 15% off (root mean squares). What follows is of the same method in oxides of In, Ga and Zn alone. We found no measured thermodynamic level or formation energy of this defect in an amorphous film, so those and their trends with composition are unchecked. r²SCAN and HSE06 make H a shallow donor in crystalline ZnO, In₂O₃ and β-Ga₂O₃, as H or muonium is observed to be, while DD-PBE0 and HISS put its (+1/−1) level 0.3 eV under β-Ga₂O₃'s conduction edge. In dense amorphous InGaZnO₄ each method makes the lowest H⁺ stabler than the lowest H⁻ up to the conduction edge, in all eight cells, and in HSE06 no neutral atom was stable at any of 58 sites, as measured carriers and muons imply. A hydroxyl beside two trapped electrons, which was searched after that check, is stabler than the cell's lowest H⁺ at the edge in one of them in DD-PBE0 and HISS, and in none in r²SCAN or HSE06. With no bar set, H⁻'s filled level there (at the 50 or so sites where it stood out from the valence band) was on average 27% shallower in HSE06 than a measured state that grows with H but may be OH's, and 3 to 6% deeper in HISS and DD-PBE0. Five of hydrogen's harmonic wavenumbers in crystalline ZnO and In₂O₃ were 5.3% from measured ones in r²SCAN (root mean square, with the stretches' anharmonicity taken out), which just misses our bar of 5%. HSE06's gap of amorphous InGaZnO₄ is 21% under measured ones, and DD-PBE0's and HISS's are 8 to 9% over.", "cell": {"atoms": "In50 La10 O90", "side_Å": 12.79, "film's_density_g/cm³": 6.82}, "site": "cell 2, site 79, an O that was chosen at random, apart from its cell's others", "cell's_gap_eV": {"r²SCAN": 1.58, "HSE06": 2.49, "DD-PBE0": 3.14, "HISS": 3.33, "HSE06, relaxed": 2.54}, "calculated_static_permittivity_in_the_correction": 17.0, "charges": [{"charge": "+1", "starting_structures": "54, of which 11 went to another place or bonding", "hydrogen_is": "a hydroxyl", "hydrogen": [{"nearest_O_Å": 0.984, "next_O_Å": 1.74, "between_those_O_Å": 2.69, "nearest_O's_metals": "In at 2.15 Å (6 O), In at 2.49 Å (6 O), In at 2.50 Å (6 O), La at 2.89 Å (8 O)", "Bader_charge_e": 0.59}], "from_the_chosen_site_Å": 2.69, "film's_change": {"furthest_move": "O by 3.07 Å", "move_over_0.5_Å": "4 O", "bonds_broken": "5 In–O and 2 La–O", "bonds_made": "4 In–O and 2 La–O"}, "atoms_within_3.5_Å_xyz": "H 0.00 0.00 0.00; O -0.05 0.70 0.69; O 0.45 -0.83 -1.46; In -0.20 1.80 -1.54; O 1.36 -1.73 1.22; In 0.07 -0.46 2.51; O -1.95 0.79 -1.67; O 1.86 1.97 -0.85; La 2.81 0.30 0.62; In 1.49 -2.56 -0.79; La -1.91 -1.58 -1.81; O -1.80 -1.55 2.38; In -1.18 2.70 1.63", "H's_wavenumbers_cm⁻¹": [3307, 1108, 767], "formation_energy_eV": {"r²SCAN": -0.99, "HSE06": -0.9, "DD-PBE0": -0.61, "HISS": -0.7, "HSE06, relaxed": -0.87}, "of_which_the_images'_correction_in_r²SCAN_eV": 0.04, "to_add_for_a_free_energy_eV": {"for its H, against 0.05 bar of H₂": {"100 °C": 0.44}}}, {"charge": "0", "searched_without": "any start from the hydroxyl beside trapped electrons, which with one electron may be a form too, and the lowest", "starting_structures": "2, of which 2 gave electrons to the conduction band", "no_form": "r²SCAN found none here, and the hybrids weren't tried."}, {"charge": "−1", "searched_as": "H⁻ on metal", "starting_structures": "45, of which 7 went to another place or bonding and 7 gave electrons to the conduction band", "hydrogen_is": "H on metal", "hydrogen": [{"nearest_O_Å": 2.652, "its_metals": "In at 1.90 Å (5 O)", "Bader_charge_e": -0.52}], "from_the_chosen_site_Å": 2.71, "film's_change": {"furthest_move": "In by 0.27 Å"}, "atoms_within_3.5_Å_xyz": "H 0.00 0.00 0.00; In 0.17 -1.07 1.56; In -1.12 2.09 0.86; In -0.10 1.03 -2.36; O -0.51 0.83 2.47; O 1.90 1.27 -1.63; O 0.61 -1.57 -2.33; O 1.54 -2.38 0.48; La 2.91 -0.46 -0.31; O -0.52 2.72 -1.04; O 2.17 -0.12 2.07; O -1.86 0.06 -2.38; O -2.92 0.99 0.34; O -1.70 -2.13 1.55; O 1.06 2.97 1.23", "H's_wavenumbers_cm⁻¹": [1256, 734, 599], "highest_filled_Kohn–Sham_level_with_over_8%_on_H,_where_near_or_over_the_valence_edge_eV": {"r²SCAN": -1.38, "HSE06": -2.14, "DD-PBE0": -2.79, "HISS": -2.89, "HSE06, relaxed": -2.19}, "formation_energy_eV": {"r²SCAN": 0.65, "HSE06": 0.56, "DD-PBE0": 0.25, "HISS": 0.21, "HSE06, relaxed": 0.52}, "of_which_the_images'_correction_in_r²SCAN_eV": 0.09, "to_add_for_a_free_energy_eV": {"for its H, against 0.05 bar of H₂": {"100 °C": 0.27, "250 °C": 0.39}}}, {"charge": "−1", "searched_as": "a hydroxyl beside two trapped electrons", "starting_structures": "87, of which 34 gave electrons to the conduction band, 16 went to another place or bonding and 5 trapped their charge elsewhere in the film", "hydrogen_is": "a hydroxyl", "hydrogen": [{"nearest_O_Å": 0.977, "next_O_Å": 1.87, "between_those_O_Å": 2.7, "nearest_O's_metals": "In at 2.19 Å (6 O), In at 2.34 Å (6 O), In at 2.53 Å (6 O), La at 3.04 Å (8 O)", "Bader_charge_e": 0.57}], "trapped_electrons": {"of_the_highest_filled_level": "In with 4 O has 21% (and gains 0.62 e), In with 5 O has 16% (and gains 0.49 e)", "closest_of_those_metals": "In–In at 2.86 Å, against 3.29 in the perfect film"}, "from_the_chosen_site_Å": 3.16, "film's_change": {"furthest_move": "O by 2.87 Å", "move_over_0.5_Å": "1 O", "bonds_broken": "2 In–O and 1 La–O", "bonds_made": "2 In–O"}, "atoms_within_3.5_Å_xyz": "H 0.00 0.00 0.00; O 0.73 0.38 0.52; O -0.91 0.23 -1.61; In 0.71 1.48 -1.76; O -2.13 1.23 0.96; In 0.98 -0.85 2.32; In -0.28 2.28 1.45; O -0.90 -1.89 2.18; In -2.63 -0.82 1.40; La -1.15 -2.15 -1.95; O 0.30 3.11 -0.43; In -2.72 1.24 -1.07; O 2.28 -2.06 1.04; O -2.99 -1.19 -0.68; O 0.30 1.05 3.14; O 2.75 1.56 -1.01", "H's_wavenumbers_cm⁻¹": [3465, 950, 771], "trapped_electrons'_Kohn–Sham_level_eV": {"r²SCAN": -0.34, "HSE06": -0.82, "DD-PBE0": -1.45, "HISS": -1.27, "HSE06, relaxed": -0.91}, "formation_energy_eV": {"r²SCAN": 0.43, "HSE06": 0.32, "DD-PBE0": 0.03, "HISS": 0.17, "HSE06, relaxed": 0.29}, "of_which_the_images'_correction_in_r²SCAN_eV": 0.07, "to_add_for_a_free_energy_eV": {"for its H, against 0.05 bar of H₂": {"100 °C": 0.44}}, "relaxed_at_+1,_in_r²SCAN_at_the_lower_cutoff": {"over_the_form_given_at_+1_eV": 1.54, "film's_furthest_atom_from_its_first_place_Å": 2.85}}], "level_(+1/−1)_from_the_conduction_edge_eV": {"r²SCAN": 0.71, "HSE06": 0.61, "DD-PBE0": 0.32, "HISS": 0.43, "HSE06, relaxed": 0.58}, "that_level_with_each_form_at_−1_eV": {"searched as H⁻ on metal": {"r²SCAN": 0.82, "HSE06": 0.73, "DD-PBE0": 0.43, "HISS": 0.45, "HSE06, relaxed": 0.7}, "searched as a hydroxyl beside two trapped electrons": {"r²SCAN": 0.71, "HSE06": 0.61, "DD-PBE0": 0.32, "HISS": 0.43, "HSE06, relaxed": 0.58}}, "stable_charge_at_the_conduction_edge,_before_any_hop": {"r²SCAN": "+1", "HSE06": "+1", "DD-PBE0": "+1", "HISS": "+1", "HSE06, relaxed": "+1"}, "those_methods_agree_on_it": true, "repeats": [{"method": "Exact exchange with RPA correlation in our DFT code, on r²SCAN's orbitals, with a screening cutoff of 200 eV and at the same k-point and structures. The program warns of so coarse a mesh, but in one InGaZnO₄ cell a 2×2×2 one moved a level and two barriers by under 0.01 eV (about 1% of a barrier). The gap and the edge are G₀W₀'s, on r²SCAN, with a 2×2×2 mesh and a screening cutoff of 100 eV, and the images' correction is r²SCAN's.", "cell's_gap_eV": 2.71, "level_(+1/−1)_with_the_first_form_at_−1,_from_the_conduction_edge_eV": 0.34}], "notes": ["At charge +1, the film doesn't go back once the defect is undone, but in r²SCAN stays 0.11 eV over where it began.", "In the second form at −1, a start whose charge was trapped further off, and so doesn't count as this defect's, lay 0.2 eV lower in the search.", "In the second form at −1, the film doesn't go back once the defect is undone, but in r²SCAN stays 1.72 eV over where it began."], "note_on_the_runs": "A run of rough relaxations has up to four, with the time of all and the steps of the longest.", "run_times": ["rough r²SCAN relaxations of a search, in our DFT code, 59 runs (150 to 151 atoms): 64 to 2,603 s each on 4 vCPUs (AMD EPYC, Intel Xeon).", "relaxations with a learned potential, and not DFT, 2 runs (151 atoms): 3 to 5 s each on one shared H100.", "r²SCAN relaxation and single point, in our DFT code, 6 runs (150 to 151 atoms): 144 to 477 s each on 8 vCPUs (AMD EPYC, Intel Xeon).", "single points in HSE06, DD-PBE0, HISS, with the search for lower states, in our DFT code, 2 runs (151 atoms): 38 to 62 s each on one H100.", "HSE06 relaxation and single point, in our DFT code, 2 runs (151 atoms): 23 to 29 s each on one H100.", "r²SCAN force constants by finite differences, in our DFT code, 3 runs (151 atoms): 142 to 333 s each on 8 vCPUs (AMD EPYC).", "single points in HSE06, DD-PBE0, HISS, with the search for lower states, in our DFT code, 2 runs (150 to 151 atoms): 776 to 898 s each on 16 vCPUs (AMD EPYC, Intel Xeon).", "HSE06 relaxation and single point, in our DFT code, 2 runs (150 to 151 atoms): 495 to 787 s each on 16 vCPUs (Intel Xeon).", "the molecule H₂ in each method, in our DFT code (2 atoms): 108 s on 8 vCPUs (AMD EPYC 9755).", "single point with r²SCAN, then GW, in our DFT code (150 atoms): 35 s on one H100.", "single point with r²SCAN, then the RPA, in our DFT code, 2 runs (151 atoms): 85 to 87 s each on one H100.", "single points in r²SCAN, HSE06, DD-PBE0, HISS, with the search for lower states, in our DFT code (150 atoms): 2,173 s on 32 vCPUs (AMD EPYC).", "single points in HSE06, with the search for lower states, in our DFT code (150 atoms): 37 s on one H100."]}